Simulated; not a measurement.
{"formula": "PbSnTe2", "space_group": "R3m", "property": "point defect", "of": {"defect": "Pb on Sn's site"}, "method": {"name": "HSE06 supercell at one k-point, with the atoms held where r²SCAN+rVV10 left them after a search in PBEsol, and corrected for its size", "program": "VASP 6.6.1, with our DFT code for the band gap and the permittivities, and pydefect 0.10.1 for the correction", "known_error": "This sort of defect wasn't checked systematically, but donors' levels deeper than 0.1 eV were 0.3 eV from measured ones on average, and anion vacancies' 0.5 eV."}, "notes": ["Charges from +2 to −2 were calculated, in a supercell of 48 atoms whose images lie 12.2 Å apart. There, at one mean-value k-point, away from Γ, VASP relaxed 15 defect structures with PBEsol, and then, with r²SCAN+rVV10, the best at each charge that the defect held. A relaxation stops, often at its first step in the second functional, once it is predicted to gain under 4 meV more in the first or 8 meV in the second, and that gain is counted. One that runs out of steps may have up to 50 meV left. The size correction (after Kumagai and Oba) uses a static permittivity of 37 to 45 by axis.", "An electron that might trap itself beside it wasn't sought. Only the nearest neighbours are listed, so longer bonds may be left out.", "The remaining notes are on the crystal's structure and ground state.", "Without spin–orbit coupling, the gap in r²SCAN+rVV10 of a compound of Pb, Bi or Po can be far wider than the real one, as it is in PbTe and Bi₂Te₃.", "With spin–orbit coupling a gap in r²SCAN+rVV10 is usually too narrow, so it needn't be nearer the real one than the gap without."], "caution": "Some of these results are doubtful; see the notes after them.", "structure": {"cell": {"a": 4.42, "c": 24.235}, "sites": [["Pb", "3a", 0, 0, 0], ["Sn", "3a", 0, 0, 0.172], ["Te", "3a", 0, 0, 0.5937], ["Te", "3a", 0, 0, 0.7713]], "relaxed_in": "r²SCAN+rVV10", "starting_structure": "a calculated one from the Alexandria database"}, "values": {"host_band_gap_eV": 0.53, "stable_charges": [0], "transition_levels": []}, "ground_state": {"method": "r²SCAN+rVV10", "program": "our DFT code", "energy_above_hull_meV_per_atom": 58, "magnetic_order": "none"}, "notes_on_the_results": {"notes": ["VASP then ran HSE06 on two of the defect's structures and on the perfect cell, with the atoms held. Those are the states that were stable in r²SCAN or might become so, and the hybrid hasn't tested any other charge. The valence-band top is the perfect cell's highest level, moved by r²SCAN's step from its k-point to the true top, and the gap of 0.5 eV is HSE06's by our DFT code. Spin–orbit coupling is left out, and may narrow that gap by up to about 1 eV.", "The defect is neutral at every Fermi level, with no level found in the gap. No positive state was found to be stable in the gap. No negative state was found to be stable in the gap (though the crossing (0/−2) lies only 0.02 eV inside the conduction band).", "Counting from the valence-band top, the study from r²SCAN+rVV10's energies, in the same gap, has (0/−2) unsettled at 0.41 eV.", "At a charge of 0, it has 6 Te at 3.10 to 3.38 Å, where Sn had 6 Te at 3.03 to 3.33 Å.", "The remaining notes are on the crystal's structure and ground state.", "Another structure of this formula, one from the Materials Project in space group R-3m, lies 53 meV per atom below the crystal."]}, "run_times": {"this_property": ["Our DFT code, r²SCAN single point, 2 runs (4 atoms): 5 s (75 k-points) and 8 s (338 k-points) on 4 vCPUs (AMD EPYC).", "Our DFT code, r²SCAN single point with band energies, 5 runs (4 atoms, 196 k-points): from 5 s (bands at 4 k-points) to 13 s (bands at 99 k-points) on 4 vCPUs (AMD EPYC), summing to 41 s.", "Our DFT code, HSE06 single point with band energies (4 atoms, 108 k-points, bands at 9 k-points): 86 s on 16 vCPUs (AMD EPYC).", "Our DFT code, r²SCAN DFPT Γ-point phonons, permittivity and Born charges with their ground state (4 atoms, 196 k-points, 784-point k-mesh for the density and further k-points of its own for the field's response): 44 s on 16 vCPUs (AMD EPYC).", "pydefect, finite-size charge corrections, 15 runs: 3 to 4 s each on 4 vCPUs (AMD EPYC), summing to 46 s.", "Its runs, timed or not, include those on the perfect crystal, and the semilocal search for the defect's structures."]}}